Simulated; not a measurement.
{"formula": "Ca5(AsO4)3(O2)", "space_group": "P6_3/m", "property": "lattice thermal conductivity", "of": {"temperature_K": 300}, "method": {"name": "harmonic phonons by finite displacements in r²SCAN", "program": "The DFT code for the forces and phonopy 4.13 for the interpolation, with our own scripts for the force constants and sums"}, "notes": ["The electrons are smeared by 0.15 eV, which weakens any anomaly that comes from the Fermi surface.", "The k-points can move a metal's low modes far: in our tests a denser mesh raised one by half in one metal, and made a large imaginary one real in another.", "The spectrum is that of this magnetic state, and weak moments that the real metal lacks could hide an instability.", "r²SCAN can invent an imaginary mode in a magnetic metal: in our test it gave a stable ferromagnet (hcp Co) a large one, in two programs.", "The remaining notes are on the crystal's structure and ground state.", "r²SCAN can give a metal moments that are too large, or that the real one lacks, and can choose the wrong order."], "caution": "Some of these results are doubtful; see the notes after them.", "structure": {"cell": {"a": 9.819, "c": 6.92}, "sites": [["Ca", "4f", "1/3", "2/3", 0.0029], ["Ca", "6h", 0.2518, 0.0109, 0.25], ["As", "6h", 0.4043, 0.3753, 0.25], ["O", "4e", 0, 0, 0.0949], ["O", "6h", 0.1651, 0.6648, 0.25], ["O", "6h", 0.5294, 0.1334, 0.25], ["O", "12i", 0.0901, 0.3445, 0.5562]], "relaxed_in": "r²SCAN", "starting_structure": "a calculated one from the Alexandria database"}, "values": {"conductivity_W_per_m_K": null}, "ground_state": {"method": "r²SCAN", "program": "dft", "energy_above_hull_meV_per_atom": 0, "magnetic_order": "ferromagnetic", "kind_of_order_is_decided_in_this_method": false}, "notes_on_the_results": {"notes": ["Those differ slightly, which adds to the error of any difference between the runs, and can by itself fail a check.", "No conductivity was calculated, since the Boltzmann equation needs every phonon to be real.", "Harmonic force constants are symmetric, but those from this crystal's frozen waves depart from that by up to 1.9 eV/Å², where under 0.01 is usual. So the waves' forces are unsound, perhaps because the electrons didn't keep one state as the atoms moved, and they don't show whether the crystal would distort. None of the spectrum's numbers counts as a value.", "The imaginary modes weren't calculated again with more k-points, although too few can make one where the bands are steep.", "There are imaginary modes at 2 of the 4 wavevectors that were calculated. The lowest calculated mode is 934i cm⁻¹ at M. It has 95% of its kinetic energy on O, and moves the atoms mostly perpendicular to c. O moves furthest.", "The remaining notes are on the crystal's structure and ground state.", "The magnetic order is undecided, since the lowest states are too close to rank with confidence.", "The crystal's O₂ or O₃ groups have unpaired electrons, which r²SCAN spreads into a band. The superoxides of K, Rb and Cs are really insulators (Kováčik et al., 2012, arXiv:1206.1423), and this crystal may well be one too."], "on_the_method": {"known_error": "This calculation's forces are unsound, so the errors that the method had in our tests don't apply to it."}}, "run_times": {"this_property": ["r²SCAN single point, 99 runs (spin-polarised): from 52 s (44 atoms, 96 k-points) to 2.2 h (88 atoms, 48 k-points) on 16 vCPUs, summing to 48 h.", "r²SCAN single point, 11 runs (88 atoms, 48 k-points, spin-polarised): 24 to 46 min each on 16 vCPUs (Intel Xeon), summing to 5.8 h.", "phonopy, phonon spectrum and thermal properties from given force constants (44 atoms): 3 s on 4 vCPUs (AMD EPYC).", "phonopy, phonon density of states from given force constants (44 atoms): 2 s on 4 vCPUs (AMD EPYC).", "Together these used 866 vCPU-hours."]}}